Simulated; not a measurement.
{"material": "amorphous Si₀.₇La₀.₃O₁.₈₅ on 4H-SiC", "family": "amorphous insulators on GaN and silicon carbide", "design": {"channel": "4H-SiC", "host": "Si", "guest": "La", "share": 0.3, "nitrogen": 0}, "what": "one periodic stack of amorphous Si₀.₇La₀.₃O₁.₈₅ and 4H-SiC(0001), with two interfaces", "formula": "La10C120H24O75Si144", "method": "Quenched from the melt with the learned potential PET-MAD, and partly relaxed in r²SCAN with the channel's inner planes held. The barriers use this stack's line-up, HSE06 edges for the channel, and dielectric-dependent PBE0 edges for the vibrating glass. The channel is two mirrored halves, whose backs are capped with hydrogen and face each other across a gap.", "check_against_measurements": {"summary": "Barriers for holes were compared with 18 photoemission values from three groups, mostly of simple oxides on GaN. A change of insulator within one group's values was 0.63 eV off, against 1.03 eV for predicting no change, but among the metal oxides alone it was hardly better than predicting no change. Barriers for electrons failed the same check (1.6 eV off, no better than no change), and oxynitrides, the interface's own dipole and the other properties are unchecked.", "properties": {"barrier for holes": {"bar": "missed, with an error in a change of 0.63 eV, where 0.5 was allowed and predicting no change gives 1.03", "least_change_taken_as_resolved": "0.65 eV"}}, "failed": {"barrier for electrons": "an error in a change of 1.63 eV, against a bar of 0.50 and 1.60 for predicting no change"}}, "known_limit": "Against 12 measured cases on GaN and SiC, ten of this method's conduction edges were within about 0.8 eV, as often high as low. MgO's was about 3 eV too low, and that of an oxide of Al and Ti 1.5 eV too high. So a change in the barrier for electrons between insulators was no better than predicting none.", "caveats": ["By our own rule, a cell is partly crystallised if its cations' strongest Bragg peak is over half a perfect crystal's. Glassy ones have 0.15 to 0.4 of it, and some lie between.", "The hybrid's gaps of these glasses can miss those of real films by about 2 eV either way. Silica's is 9.9 eV against a measured 8.9 (Afanas'ev and Stesmans, 2000), and MgO's barriers on GaN are 2.3 eV for holes and 0.1 for electrons, against a measured 1.2 and 2.8 (Supardan and colleagues, 2019)."], "against_photoemission": "This very pair wasn't compared. In the check's SiO₂ on 4H-SiC, the insulator's conduction edge over the channel's valence edge is 0.13 eV above one group's measured value, and the barrier for holes is 0.88 eV above one group's measured value. This design may miss by another amount.", "quench_ps": 13.8, "partly_crystallised": false, "strongest_bragg_peak_of_the_cations": 0.221, "barriers_ev": {"electrons": 2.535, "holes": 2.227}, "r2scan_gap_at_one_k_point_ev": 2.81, "largest_force_left_ev_angstrom": 0.123, "structure_from_learned_potential": {"lattice_angstrom": [[9.228, 5.328, 0.0], [-9.228, 5.328, 0.0], [0.0, 0.0, 45.924]], "sites_fractional": [["Si", 0.9897, 0.4997, 0.5984], ["Si", 0.1697, 0.8359, 0.5957], ["Si", 0.0048, 0.0052, 0.5951], ["Si", 0.1677, 0.3343, 0.5971], ["Si", 0.3195, 0.6615, 0.5969], ["Si", 0.3351, 0.1702, 0.595], ["Si", 0.5081, 0.5071, 0.599], ["Si", 0.6553, 0.8385, 0.5974], ["Si", 0.5004, 0.0063, 0.5947], ["Si", 0.6677, 0.3314, 0.5971], ["Si", 0.8316, 0.6798, 0.5962], ["Si", 0.836, 0.1667, 0.5992], ["C", 0.1576, 0.6638, 0.5826], ["C", 0.3334, 0.0039, 0.582], ["C", 0.1682, 0.1709, 0.5815], ["C", 0.3359, 0.502, 0.5851], ["C", 0.4895, 0.832, 0.583], ["C", 0.5031, 0.3376, 0.5842], ["C", 0.6633, 0.6742, 0.5831], ["C", 0.8315, 0.9984, 0.5841], ["C", 0.671, 0.1689, 0.5826], ["C", 0.8286, 0.5055, 0.584], ["C", 0.0032, 0.8378, 0.583], ["C", 0.0004, 0.3372, 0.5848], ["Si", 0.1645, 0.6654, 0.5418], ["Si", 0.3333, 0.0006, 0.5413], ["Si", 0.1668, 0.1675, 0.5411], ["Si", 0.3342, 0.5004, 0.5426], ["Si", 0.498, 0.8325, 0.5418], ["Si", 0.5009, 0.3346, 0.5423], ["Si", 0.6656, 0.668, 0.542], ["Si", 0.8326, 0.9995, 0.5423], ["Si", 0.6681, 0.1674, 0.5418], ["Si", 0.8326, 0.501, 0.5423], ["Si", 0.0005, 0.8338, 0.5416], ["Si", 0.9999, 0.3341, 0.5428], ["C", 0.1667, 0.5, 0.5283], ["C", 0.3333, 0.8333, 0.5283], ["C", 0.1667, 1.0, 0.5283], ["C", 0.3333, 0.3333, 0.5283], ["C", 0.5, 0.6667, 0.5283], ["C", 0.5, 0.1667, 0.5283], ["C", 0.6667, 0.5, 0.5283], ["C", 0.8333, 0.8333, 0.5283], ["C", 0.6667, 1.0, 0.5283], ["C", 0.8333, 0.3333, 0.5283], ["C", 0.0, 0.6667, 0.5283], ["C", 0.0, 0.1667, 0.5283], ["Si", 0.1667, 0.5, 0.4871], ["Si", 0.3333, 0.8333, 0.4871], ["Si", 0.1667, 1.0, 0.4871], ["Si", 0.3333, 0.3333, 0.4871], ["Si", 0.5, 0.6667, 0.4871], ["Si", 0.5, 0.1667, 0.4871], ["Si", 0.6667, 0.5, 0.4871], ["Si", 0.8333, 0.8333, 0.4871], ["Si", 0.6667, 1.0, 0.4871], ["Si", 0.8333, 0.3333, 0.4871], ["Si", 0.0, 0.6667, 0.4871], ["Si", 0.0, 0.1667, 0.4871], ["C", 0.1667, 0.6667, 0.4733], ["C", 0.3333, 0.0, 0.4733], ["C", 0.1667, 0.1667, 0.4733], ["C", 0.3333, 0.5, 0.4733], ["C", 0.5, 0.8333, 0.4733], ["C", 0.5, 0.3333, 0.4733], ["C", 0.6667, 0.6667, 0.4733], ["C", 0.8333, 0.0, 0.4733], ["C", 0.6667, 0.1667, 0.4733], ["C", 0.8333, 0.5, 0.4733], ["C", 0.0, 0.8333, 0.4733], ["C", 0.0, 0.3333, 0.4733], ["Si", 0.1667, 0.6667, 0.4322], ["Si", 0.3333, 0.0, 0.4322], ["Si", 0.1667, 0.1667, 0.4322], ["Si", 0.3333, 0.5, 0.4322], ["Si", 0.5, 0.8333, 0.4322], ["Si", 0.5, 0.3333, 0.4322], ["Si", 0.6667, 0.6667, 0.4322], ["Si", 0.8333, 0.0, 0.4322], ["Si", 0.6667, 0.1667, 0.4322], ["Si", 0.8333, 0.5, 0.4322], ["Si", 0.0, 0.8333, 0.4322], ["Si", 0.0, 0.3333, 0.4322], ["C", 1.0, 0.5, 0.4187], ["C", 0.1667, 0.8333, 0.4187], ["C", 0.0, 0.0, 0.4187], ["C", 0.1667, 0.3333, 0.4187], ["C", 0.3333, 0.6667, 0.4187], ["C", 0.3333, 0.1667, 0.4187], ["C", 0.5, 0.5, 0.4187], ["C", 0.6667, 0.8333, 0.4187], ["C", 0.5, 1.0, 0.4187], ["C", 0.6667, 0.3333, 0.4187], ["C", 0.8333, 0.6667, 0.4187], ["C", 0.8333, 0.1667, 0.4187], ["Si", 1.0, 0.5, 0.3774], ["Si", 0.1667, 0.8333, 0.3774], ["Si", 0.0, 0.0, 0.3774], ["Si", 0.1667, 0.3333, 0.3774], ["Si", 0.3333, 0.6667, 0.3774], ["Si", 0.3333, 0.1667, 0.3774], ["Si", 0.5, 0.5, 0.3774], ["Si", 0.6667, 0.8333, 0.3774], ["Si", 0.5, 1.0, 0.3774], ["Si", 0.6667, 0.3333, 0.3774], ["Si", 0.8333, 0.6667, 0.3774], ["Si", 0.8333, 0.1667, 0.3774], ["C", 0.1667, 0.6667, 0.3637], ["C", 0.3333, 0.0, 0.3637], ["C", 0.1667, 0.1667, 0.3637], ["C", 0.3333, 0.5, 0.3637], ["C", 0.5, 0.8333, 0.3637], ["C", 0.5, 0.3333, 0.3637], ["C", 0.6667, 0.6667, 0.3637], ["C", 0.8333, 0.0, 0.3637], ["C", 0.6667, 0.1667, 0.3637], ["C", 0.8333, 0.5, 0.3637], ["C", 0.0, 0.8333, 0.3637], ["C", 0.0, 0.3333, 0.3637], ["H", 0.1667, 0.6667, 0.3404], ["H", 0.3333, 0.0, 0.3404], ["H", 0.1667, 0.1667, 0.3404], ["H", 0.3333, 0.5, 0.3404], ["H", 0.5, 0.8333, 0.3404], ["H", 0.5, 0.3333, 0.3404], ["H", 0.6667, 0.6667, 0.3404], ["H", 0.8333, 0.0, 0.3404], ["H", 0.6667, 0.1667, 0.3404], ["H", 0.8333, 0.5, 0.3404], ["H", 0.0, 0.8333, 0.3404], ["H", 0.0, 0.3333, 0.3404], ["Si", 0.0008, 0.4988, 0.0009], ["Si", 0.1681, 0.8337, 0.0011], ["Si", 0.0038, 0.0003, 0.9996], ["Si", 0.1671, 0.3351, 0.0011], ["Si", 0.3376, 0.6693, 1.0], ["Si", 0.3334, 0.1653, 0.0006], ["Si", 0.5016, 0.501, 0.0005], ["Si", 0.666, 0.834, 0.0004], ["Si", 0.501, 0.9981, 0.0], ["Si", 0.6678, 0.3366, 0.9996], ["Si", 0.8327, 0.6661, 0.0006], ["Si", 0.8401, 0.1722, 0.9988], ["C", 0.1689, 0.6669, 0.013], ["C", 0.3359, 0.0003, 0.0142], ["C", 0.1678, 0.1677, 0.0138], ["C", 0.3356, 0.5016, 0.0131], ["C", 0.5012, 0.834, 0.0149], ["C", 0.4998, 0.3329, 0.0135], ["C", 0.6672, 0.668, 0.014], ["C", 0.836, 0.0018, 0.0119], ["C", 0.6691, 0.1684, 0.0116], ["C", 0.8346, 0.5006, 0.0139], ["C", 0.9997, 0.8326, 0.0138], ["C", 0.0014, 0.334, 0.0152], ["Si", 0.1672, 0.6668, 0.0548], ["Si", 0.3341, 0.0001, 0.0551], ["Si", 0.1666, 0.1668, 0.0549], ["Si", 0.3339, 0.5005, 0.0548], ["Si", 0.4999, 0.8333, 0.0553], ["Si", 0.4998, 0.3331, 0.0549], ["Si", 0.6666, 0.667, 0.055], ["Si", 0.8341, 0.0006, 0.0543], ["Si", 0.6673, 0.1673, 0.0542], ["Si", 0.8335, 0.4999, 0.055], ["Si", 0.9996, 0.8331, 0.055], ["Si", 0.9998, 0.333, 0.0554], ["C", 0.1667, 0.5, 0.0684], ["C", 0.3333, 0.8333, 0.0684], ["C", 0.1667, 1.0, 0.0684], ["C", 0.3333, 0.3333, 0.0684], ["C", 0.5, 0.6667, 0.0684], ["C", 0.5, 0.1667, 0.0684], ["C", 0.6667, 0.5, 0.0684], ["C", 0.8333, 0.8333, 0.0684], ["C", 0.6667, 1.0, 0.0684], ["C", 0.8333, 0.3333, 0.0684], ["C", 0.0, 0.6667, 0.0684], ["C", 0.0, 0.1667, 0.0684], ["Si", 0.1667, 0.5, 0.1097], ["Si", 0.3333, 0.8333, 0.1097], ["Si", 0.1667, 1.0, 0.1097], ["Si", 0.3333, 0.3333, 0.1097], ["Si", 0.5, 0.6667, 0.1097], ["Si", 0.5, 0.1667, 0.1097], ["Si", 0.6667, 0.5, 0.1097], ["Si", 0.8333, 0.8333, 0.1097], ["Si", 0.6667, 1.0, 0.1097], ["Si", 0.8333, 0.3333, 0.1097], ["Si", 0.0, 0.6667, 0.1097], ["Si", 0.0, 0.1667, 0.1097], ["C", 0.1667, 0.6667, 0.1234], ["C", 0.3333, 0.0, 0.1234], ["C", 0.1667, 0.1667, 0.1234], ["C", 0.3333, 0.5, 0.1234], ["C", 0.5, 0.8333, 0.1234], ["C", 0.5, 0.3333, 0.1234], ["C", 0.6667, 0.6667, 0.1234], ["C", 0.8333, 0.0, 0.1234], ["C", 0.6667, 0.1667, 0.1234], ["C", 0.8333, 0.5, 0.1234], ["C", 0.0, 0.8333, 0.1234], ["C", 0.0, 0.3333, 0.1234], ["Si", 0.1667, 0.6667, 0.1645], ["Si", 0.3333, 0.0, 0.1645], ["Si", 0.1667, 0.1667, 0.1645], ["Si", 0.3333, 0.5, 0.1645], ["Si", 0.5, 0.8333, 0.1645], ["Si", 0.5, 0.3333, 0.1645], ["Si", 0.6667, 0.6667, 0.1645], ["Si", 0.8333, 0.0, 0.1645], ["Si", 0.6667, 0.1667, 0.1645], ["Si", 0.8333, 0.5, 0.1645], ["Si", 0.0, 0.8333, 0.1645], ["Si", 0.0, 0.3333, 0.1645], ["C", 1.0, 0.5, 0.1781], ["C", 0.1667, 0.8333, 0.1781], ["C", 0.0, 0.0, 0.1781], ["C", 0.1667, 0.3333, 0.1781], ["C", 0.3333, 0.6667, 0.1781], ["C", 0.3333, 0.1667, 0.1781], ["C", 0.5, 0.5, 0.1781], ["C", 0.6667, 0.8333, 0.1781], ["C", 0.5, 1.0, 0.1781], ["C", 0.6667, 0.3333, 0.1781], ["C", 0.8333, 0.6667, 0.1781], ["C", 0.8333, 0.1667, 0.1781], ["Si", 1.0, 0.5, 0.2193], ["Si", 0.1667, 0.8333, 0.2193], ["Si", 0.0, 0.0, 0.2193], ["Si", 0.1667, 0.3333, 0.2193], ["Si", 0.3333, 0.6667, 0.2193], ["Si", 0.3333, 0.1667, 0.2193], ["Si", 0.5, 0.5, 0.2193], ["Si", 0.6667, 0.8333, 0.2193], ["Si", 0.5, 1.0, 0.2193], ["Si", 0.6667, 0.3333, 0.2193], ["Si", 0.8333, 0.6667, 0.2193], ["Si", 0.8333, 0.1667, 0.2193], ["C", 0.1667, 0.6667, 0.233], ["C", 0.3333, 0.0, 0.233], ["C", 0.1667, 0.1667, 0.233], ["C", 0.3333, 0.5, 0.233], ["C", 0.5, 0.8333, 0.233], ["C", 0.5, 0.3333, 0.233], ["C", 0.6667, 0.6667, 0.233], ["C", 0.8333, 0.0, 0.233], ["C", 0.6667, 0.1667, 0.233], ["C", 0.8333, 0.5, 0.233], ["C", 0.0, 0.8333, 0.233], ["C", 0.0, 0.3333, 0.233], ["H", 0.1667, 0.6667, 0.2563], ["H", 0.3333, 0.0, 0.2563], ["H", 0.1667, 0.1667, 0.2563], ["H", 0.3333, 0.5, 0.2563], ["H", 0.5, 0.8333, 0.2563], ["H", 0.5, 0.3333, 0.2563], ["H", 0.6667, 0.6667, 0.2563], ["H", 0.8333, 0.0, 0.2563], ["H", 0.6667, 0.1667, 0.2563], ["H", 0.8333, 0.5, 0.2563], ["H", 0.0, 0.8333, 0.2563], ["H", 0.0, 0.3333, 0.2563], ["O", 0.8296, 0.2725, 0.8025], ["O", 0.3453, 0.0859, 0.8724], ["Si", 0.81, 0.42, 0.655], ["O", 0.1807, 0.9801, 0.9179], ["Si", 0.9321, 0.4272, 0.7146], ["O", 0.878, 0.9881, 0.7179], ["O", 0.5003, 0.9754, 0.9643], ["O", 0.2119, 0.7882, 0.7284], ["O", 0.3901, 0.8311, 0.6695], ["O", 0.253, 0.8204, 0.8817], ["O", 0.5016, 0.8295, 0.9159], ["Si", 0.2827, 0.1836, 0.707], ["O", 0.6398, 0.5868, 0.7526], ["O", 0.7927, 0.624, 0.8686], ["Si", 0.2025, 0.9418, 0.8854], ["O", 0.0829, 0.4402, 0.7095], ["O", 0.6254, 0.854, 0.6334], ["Si", 0.2446, 0.8532, 0.7984], ["O", 0.5451, 0.527, 0.6345], ["Si", 0.6266, 0.9123, 0.8183], ["O", 0.0298, 0.9985, 0.9641], ["O", 0.1093, 0.6898, 0.6768], ["La", 0.0617, 0.0733, 0.8071], ["O", 0.0392, 0.0275, 0.631], ["O", 0.3422, 0.2783, 0.8367], ["O", 0.3263, 0.1713, 0.6309], ["Si", 0.5457, 0.931, 0.6536], ["O", 0.1597, 0.1063, 0.7341], ["O", 0.0496, 0.8857, 0.869], ["Si", 0.5384, 0.4434, 0.7719], ["O", 0.3808, 0.4207, 0.7811], ["La", 0.5077, 0.2017, 0.8102], ["Si", 0.636, 0.5139, 0.8821], ["La", 0.2201, 0.4023, 0.7425], ["O", 0.0056, 0.2206, 0.77], ["O", 0.0025, 0.4824, 0.9655], ["O", 0.1696, 0.8515, 0.9657], ["Si", 0.0005, 0.9595, 0.7316], ["O", 0.8048, 0.0241, 0.8178], ["Si", 0.3789, 0.2586, 0.8699], ["O", 0.7753, 0.1825, 0.8598], ["Si", 0.0134, 0.3474, 0.9502], ["O", 0.4928, 0.8916, 0.7265], ["O", 0.304, 0.2955, 0.8958], ["Si", 0.8676, 0.1955, 0.8312], ["O", 0.3605, 0.686, 0.9639], ["O", 0.3711, 0.9028, 0.7738], ["O", 0.6656, 0.3617, 0.964], ["La", 0.6507, 0.8167, 0.744], ["O", 0.9582, 0.4916, 0.6346], ["O", 0.3142, 0.1411, 0.9649], ["O", 0.0971, 0.7266, 0.7856], ["Si", 0.6655, 0.5058, 0.9513], ["Si", 0.9405, 0.7328, 0.8517], ["La", 0.4369, 0.5662, 0.8267], ["O", 0.1686, 0.1487, 0.6786], ["O", 0.6559, 0.0212, 0.6791], ["Si", 0.5047, 0.8345, 0.9502], ["O", 0.8489, 0.3333, 0.7443], ["O", 0.0291, 0.6429, 0.8505], ["O", 0.9393, 0.8877, 0.7634], ["Si", 0.6925, 0.6231, 0.655], ["O", 0.5825, 0.786, 0.7945], ["O", 0.1887, 0.8358, 0.631], ["Si", 0.1868, 0.1726, 0.6441], ["O", 0.2751, 0.6421, 0.6319], ["Si", 0.1998, 0.6943, 0.8552], ["O", 0.1785, 0.3128, 0.6327], ["Si", 0.348, 0.7984, 0.7455], ["O", 0.3613, 0.3521, 0.7137], ["O", 0.0573, 0.3808, 0.9173], ["O", 0.3446, 0.651, 0.7535], ["O", 0.5792, 0.8259, 0.8495], ["La", 0.5894, 0.1363, 0.7194], ["O", 0.9106, 0.7867, 0.8215], ["O", 0.1563, 0.3458, 0.9655], ["O", 0.2534, 0.5829, 0.8633], ["La", 0.3021, 0.4998, 0.9083], ["O", 0.6458, 0.8336, 0.9648], ["La", 0.8644, 0.6408, 0.7793], ["O", 0.8447, 0.1544, 0.6336], ["O", 0.0187, 0.8493, 0.7088], ["O", 0.5616, 0.3428, 0.8714], ["O", 0.8089, 0.6467, 0.965], ["O", 0.5364, 0.2931, 0.7628], ["Si", 0.2366, 0.7453, 0.6525], ["O", 0.0359, 0.2439, 0.8331], ["O", 0.2518, 0.0035, 0.8082], ["O", 0.6795, 0.3192, 0.6327], ["Si", 0.8529, 0.2178, 0.7695], ["O", 0.5169, 0.5589, 0.8742], ["O", 0.5569, 0.0185, 0.8217], ["Si", 0.0739, 0.7326, 0.7082], ["O", 0.5055, 0.017, 0.6299], ["O", 0.3798, 0.1105, 0.7034], ["La", 0.8492, 0.981, 0.6676], ["O", 0.8252, 0.7176, 0.6309], ["O", 0.6222, 0.4802, 0.8045], ["La", 0.5582, 0.9943, 0.8762], ["O", 0.8698, 0.1995, 0.9633], ["O", 0.6599, 0.5124, 0.917], ["O", 0.5188, 0.502, 0.9645], ["O", 0.7547, 0.5242, 0.6688], ["O", 0.7116, 0.0706, 0.7596], ["O", 0.6913, 0.7309, 0.6788], ["Si", 0.1729, 0.9949, 0.952], ["O", 0.8229, 0.347, 0.6862], ["O", 0.2866, 0.7807, 0.8261], ["O", 0.9404, 0.583, 0.7221]]}, "structure_after_r2scan": {"lattice_angstrom": [[9.228, 5.328, 0.0], [-9.228, 5.328, 0.0], [0.0, 0.0, 45.924]], "sites_fractional": [["Si", 0.9892, 0.4969, 0.5983], ["Si", 0.1696, 0.833, 0.596], ["Si", 0.0043, 0.0029, 0.5948], ["Si", 0.1678, 0.3324, 0.5972], ["Si", 0.3202, 0.6591, 0.5964], ["Si", 0.3348, 0.1679, 0.5949], ["Si", 0.5082, 0.5046, 0.5988], ["Si", 0.6558, 0.8358, 0.597], ["Si", 0.5005, 0.004, 0.5948], ["Si", 0.6669, 0.3292, 0.5967], ["Si", 0.8314, 0.6771, 0.5964], ["Si", 0.8356, 0.1642, 0.599], ["C", 0.1576, 0.6618, 0.5825], ["C", 0.3331, 0.0015, 0.5822], ["C", 0.168, 0.169, 0.5813], ["C", 0.3362, 0.4997, 0.5849], ["C", 0.49, 0.8302, 0.5828], ["C", 0.5024, 0.3353, 0.5839], ["C", 0.6636, 0.672, 0.5829], ["C", 0.8315, 0.9966, 0.5838], ["C", 0.6702, 0.1669, 0.5824], ["C", 0.8284, 0.5036, 0.5838], ["C", 0.0032, 0.8354, 0.5831], ["C", 0.0005, 0.3351, 0.5848], ["Si", 0.1643, 0.6652, 0.5418], ["Si", 0.3332, 0.0002, 0.5415], ["Si", 0.1668, 0.1672, 0.5412], ["Si", 0.3343, 0.4999, 0.5427], ["Si", 0.498, 0.8322, 0.5418], ["Si", 0.5008, 0.3341, 0.5423], ["Si", 0.6656, 0.6676, 0.542], ["Si", 0.8326, 0.999, 0.5423], ["Si", 0.668, 0.167, 0.5419], ["Si", 0.8325, 0.5008, 0.5424], ["Si", 0.0006, 0.8333, 0.5418], ["Si", 0.0, 0.3338, 0.5428], ["C", 0.1667, 0.5, 0.5283], ["C", 0.3333, 0.8333, 0.5283], ["C", 0.1667, 1.0, 0.5283], ["C", 0.3333, 0.3333, 0.5283], ["C", 0.5, 0.6667, 0.5283], ["C", 0.5, 0.1667, 0.5283], ["C", 0.6667, 0.5, 0.5283], ["C", 0.8333, 0.8333, 0.5283], ["C", 0.6667, 1.0, 0.5283], ["C", 0.8333, 0.3333, 0.5283], ["C", 0.0, 0.6667, 0.5283], ["C", 0.0, 0.1667, 0.5283], ["Si", 0.1667, 0.5, 0.4871], ["Si", 0.3333, 0.8333, 0.4871], ["Si", 0.1667, 1.0, 0.4871], ["Si", 0.3333, 0.3333, 0.4871], ["Si", 0.5, 0.6667, 0.4871], ["Si", 0.5, 0.1667, 0.4871], ["Si", 0.6667, 0.5, 0.4871], ["Si", 0.8333, 0.8333, 0.4871], ["Si", 0.6667, 1.0, 0.4871], ["Si", 0.8333, 0.3333, 0.4871], ["Si", 0.0, 0.6667, 0.4871], ["Si", 0.0, 0.1667, 0.4871], ["C", 0.1667, 0.6667, 0.4733], ["C", 0.3333, 0.0, 0.4733], ["C", 0.1667, 0.1667, 0.4733], ["C", 0.3333, 0.5, 0.4733], ["C", 0.5, 0.8333, 0.4733], ["C", 0.5, 0.3333, 0.4733], ["C", 0.6667, 0.6667, 0.4733], ["C", 0.8333, 0.0, 0.4733], ["C", 0.6667, 0.1667, 0.4733], ["C", 0.8333, 0.5, 0.4733], ["C", 0.0, 0.8333, 0.4733], ["C", 0.0, 0.3333, 0.4733], ["Si", 0.1667, 0.6667, 0.4322], ["Si", 0.3333, 0.0, 0.4322], ["Si", 0.1667, 0.1667, 0.4322], ["Si", 0.3333, 0.5, 0.4322], ["Si", 0.5, 0.8333, 0.4322], ["Si", 0.5, 0.3333, 0.4322], ["Si", 0.6667, 0.6667, 0.4322], ["Si", 0.8333, 0.0, 0.4322], ["Si", 0.6667, 0.1667, 0.4322], ["Si", 0.8333, 0.5, 0.4322], ["Si", 0.0, 0.8333, 0.4322], ["Si", 0.0, 0.3333, 0.4322], ["C", 1.0, 0.5, 0.4187], ["C", 0.1667, 0.8333, 0.4187], ["C", 0.0, 0.0, 0.4187], ["C", 0.1667, 0.3333, 0.4187], ["C", 0.3333, 0.6667, 0.4187], ["C", 0.3333, 0.1667, 0.4187], ["C", 0.5, 0.5, 0.4187], ["C", 0.6667, 0.8333, 0.4187], ["C", 0.5, 1.0, 0.4187], ["C", 0.6667, 0.3333, 0.4187], ["C", 0.8333, 0.6667, 0.4187], ["C", 0.8333, 0.1667, 0.4187], ["Si", 1.0, 0.5, 0.3774], ["Si", 0.1667, 0.8333, 0.3774], ["Si", 0.0, 0.0, 0.3774], ["Si", 0.1667, 0.3333, 0.3774], ["Si", 0.3333, 0.6667, 0.3774], ["Si", 0.3333, 0.1667, 0.3774], ["Si", 0.5, 0.5, 0.3774], ["Si", 0.6667, 0.8333, 0.3774], ["Si", 0.5, 1.0, 0.3774], ["Si", 0.6667, 0.3333, 0.3774], ["Si", 0.8333, 0.6667, 0.3774], ["Si", 0.8333, 0.1667, 0.3774], ["C", 0.1667, 0.6667, 0.3637], ["C", 0.3333, 0.0, 0.3637], ["C", 0.1667, 0.1667, 0.3637], ["C", 0.3333, 0.5, 0.3637], ["C", 0.5, 0.8333, 0.3637], ["C", 0.5, 0.3333, 0.3637], ["C", 0.6667, 0.6667, 0.3637], ["C", 0.8333, 0.0, 0.3637], ["C", 0.6667, 0.1667, 0.3637], ["C", 0.8333, 0.5, 0.3637], ["C", 0.0, 0.8333, 0.3637], ["C", 0.0, 0.3333, 0.3637], ["H", 0.1667, 0.6667, 0.3404], ["H", 0.3333, 0.0, 0.3404], ["H", 0.1667, 0.1667, 0.3404], ["H", 0.3333, 0.5, 0.3404], ["H", 0.5, 0.8333, 0.3404], ["H", 0.5, 0.3333, 0.3404], ["H", 0.6667, 0.6667, 0.3404], ["H", 0.8333, 0.0, 0.3404], ["H", 0.6667, 0.1667, 0.3404], ["H", 0.8333, 0.5, 0.3404], ["H", 0.0, 0.8333, 0.3404], ["H", 0.0, 0.3333, 0.3404], ["Si", 0.0004, 0.497, 0.0007], ["Si", 0.1675, 0.8316, 0.0011], ["Si", 0.0036, 0.9984, 0.9992], ["Si", 0.1668, 0.3333, 0.0009], ["Si", 0.3366, 0.6669, 0.0002], ["Si", 0.3326, 0.1628, 0.0001], ["Si", 0.5015, 0.4992, 0.0003], ["Si", 0.6656, 0.8321, 0.0004], ["Si", 0.5001, 0.9955, 0.9998], ["Si", 0.6675, 0.3346, 0.9996], ["Si", 0.8326, 0.6645, 0.0006], ["Si", 0.8393, 0.17, 0.9987], ["C", 0.1681, 0.6651, 0.0131], ["C", 0.3357, 0.9987, 0.014], ["C", 0.1676, 0.1663, 0.0135], ["C", 0.3353, 0.4995, 0.0131], ["C", 0.5008, 0.8323, 0.015], ["C", 0.4989, 0.3307, 0.0134], ["C", 0.667, 0.6666, 0.014], ["C", 0.836, 0.0001, 0.0118], ["C", 0.6683, 0.1664, 0.0115], ["C", 0.8347, 0.499, 0.0139], ["C", 0.9993, 0.831, 0.0138], ["C", 0.0011, 0.3324, 0.0151], ["Si", 0.167, 0.6664, 0.0547], ["Si", 0.3342, 0.9999, 0.0549], ["Si", 0.1666, 0.1665, 0.0547], ["Si", 0.334, 0.5001, 0.0547], ["Si", 0.4998, 0.833, 0.0552], ["Si", 0.4994, 0.3324, 0.0547], ["Si", 0.6665, 0.6668, 0.0549], ["Si", 0.8342, 0.0003, 0.0541], ["Si", 0.6671, 0.1668, 0.0541], ["Si", 0.8336, 0.4997, 0.0548], ["Si", 0.9993, 0.8327, 0.0548], ["Si", 0.9997, 0.3328, 0.0553], ["C", 0.1667, 0.5, 0.0684], ["C", 0.3333, 0.8333, 0.0684], ["C", 0.1667, 1.0, 0.0684], ["C", 0.3333, 0.3333, 0.0684], ["C", 0.5, 0.6667, 0.0684], ["C", 0.5, 0.1667, 0.0684], ["C", 0.6667, 0.5, 0.0684], ["C", 0.8333, 0.8333, 0.0684], ["C", 0.6667, 1.0, 0.0684], ["C", 0.8333, 0.3333, 0.0684], ["C", 0.0, 0.6667, 0.0684], ["C", 0.0, 0.1667, 0.0684], ["Si", 0.1667, 0.5, 0.1097], ["Si", 0.3333, 0.8333, 0.1097], ["Si", 0.1667, 1.0, 0.1097], ["Si", 0.3333, 0.3333, 0.1097], ["Si", 0.5, 0.6667, 0.1097], ["Si", 0.5, 0.1667, 0.1097], ["Si", 0.6667, 0.5, 0.1097], ["Si", 0.8333, 0.8333, 0.1097], ["Si", 0.6667, 1.0, 0.1097], ["Si", 0.8333, 0.3333, 0.1097], ["Si", 0.0, 0.6667, 0.1097], ["Si", 0.0, 0.1667, 0.1097], ["C", 0.1667, 0.6667, 0.1234], ["C", 0.3333, 0.0, 0.1234], ["C", 0.1667, 0.1667, 0.1234], ["C", 0.3333, 0.5, 0.1234], ["C", 0.5, 0.8333, 0.1234], ["C", 0.5, 0.3333, 0.1234], ["C", 0.6667, 0.6667, 0.1234], ["C", 0.8333, 0.0, 0.1234], ["C", 0.6667, 0.1667, 0.1234], ["C", 0.8333, 0.5, 0.1234], ["C", 0.0, 0.8333, 0.1234], ["C", 0.0, 0.3333, 0.1234], ["Si", 0.1667, 0.6667, 0.1645], ["Si", 0.3333, 0.0, 0.1645], ["Si", 0.1667, 0.1667, 0.1645], ["Si", 0.3333, 0.5, 0.1645], ["Si", 0.5, 0.8333, 0.1645], ["Si", 0.5, 0.3333, 0.1645], ["Si", 0.6667, 0.6667, 0.1645], ["Si", 0.8333, 0.0, 0.1645], ["Si", 0.6667, 0.1667, 0.1645], ["Si", 0.8333, 0.5, 0.1645], ["Si", 0.0, 0.8333, 0.1645], ["Si", 0.0, 0.3333, 0.1645], ["C", 1.0, 0.5, 0.1781], ["C", 0.1667, 0.8333, 0.1781], ["C", 0.0, 0.0, 0.1781], ["C", 0.1667, 0.3333, 0.1781], ["C", 0.3333, 0.6667, 0.1781], ["C", 0.3333, 0.1667, 0.1781], ["C", 0.5, 0.5, 0.1781], ["C", 0.6667, 0.8333, 0.1781], ["C", 0.5, 1.0, 0.1781], ["C", 0.6667, 0.3333, 0.1781], ["C", 0.8333, 0.6667, 0.1781], ["C", 0.8333, 0.1667, 0.1781], ["Si", 1.0, 0.5, 0.2193], ["Si", 0.1667, 0.8333, 0.2193], ["Si", 0.0, 0.0, 0.2193], ["Si", 0.1667, 0.3333, 0.2193], ["Si", 0.3333, 0.6667, 0.2193], ["Si", 0.3333, 0.1667, 0.2193], ["Si", 0.5, 0.5, 0.2193], ["Si", 0.6667, 0.8333, 0.2193], ["Si", 0.5, 1.0, 0.2193], ["Si", 0.6667, 0.3333, 0.2193], ["Si", 0.8333, 0.6667, 0.2193], ["Si", 0.8333, 0.1667, 0.2193], ["C", 0.1667, 0.6667, 0.233], ["C", 0.3333, 0.0, 0.233], ["C", 0.1667, 0.1667, 0.233], ["C", 0.3333, 0.5, 0.233], ["C", 0.5, 0.8333, 0.233], ["C", 0.5, 0.3333, 0.233], ["C", 0.6667, 0.6667, 0.233], ["C", 0.8333, 0.0, 0.233], ["C", 0.6667, 0.1667, 0.233], ["C", 0.8333, 0.5, 0.233], ["C", 0.0, 0.8333, 0.233], ["C", 0.0, 0.3333, 0.233], ["H", 0.1667, 0.6667, 0.2563], ["H", 0.3333, 0.0, 0.2563], ["H", 0.1667, 0.1667, 0.2563], ["H", 0.3333, 0.5, 0.2563], ["H", 0.5, 0.8333, 0.2563], ["H", 0.5, 0.3333, 0.2563], ["H", 0.6667, 0.6667, 0.2563], ["H", 0.8333, 0.0, 0.2563], ["H", 0.6667, 0.1667, 0.2563], ["H", 0.8333, 0.5, 0.2563], ["H", 0.0, 0.8333, 0.2563], ["H", 0.0, 0.3333, 0.2563], ["O", 0.8309, 0.2473, 0.8008], ["O", 0.3463, 0.0671, 0.8724], ["Si", 0.8075, 0.4127, 0.6547], ["O", 0.1776, 0.9674, 0.9174], ["Si", 0.929, 0.4013, 0.7136], ["O", 0.8813, 0.9697, 0.7172], ["O", 0.4982, 0.9699, 0.9642], ["O", 0.2133, 0.7774, 0.7281], ["O", 0.3906, 0.8225, 0.6689], ["O", 0.2511, 0.8009, 0.8822], ["O", 0.4993, 0.8172, 0.9162], ["Si", 0.2832, 0.1643, 0.7061], ["O", 0.6438, 0.561, 0.7508], ["O", 0.7925, 0.6057, 0.8679], ["Si", 0.2027, 0.9244, 0.8854], ["O", 0.0737, 0.4019, 0.7078], ["O", 0.626, 0.8482, 0.6331], ["Si", 0.2446, 0.8273, 0.7984], ["O", 0.5463, 0.5227, 0.6342], ["Si", 0.6238, 0.8873, 0.8167], ["O", 0.0295, 0.9946, 0.9636], ["O", 0.1111, 0.6704, 0.6766], ["La", 0.0541, 0.0374, 0.8062], ["O", 0.0384, 0.0242, 0.6307], ["O", 0.3568, 0.264, 0.8364], ["O", 0.3255, 0.168, 0.6308], ["Si", 0.5459, 0.924, 0.6533], ["O", 0.1621, 0.081, 0.7331], ["O", 0.051, 0.867, 0.8682], ["Si", 0.5407, 0.4175, 0.77], ["O", 0.387, 0.4019, 0.7801], ["La", 0.5059, 0.1765, 0.8086], ["Si", 0.6375, 0.4987, 0.8823], ["La", 0.2164, 0.3762, 0.7421], ["O", 0.0022, 0.1918, 0.768], ["O", 0.0023, 0.4793, 0.9653], ["O", 0.1684, 0.8471, 0.9657], ["Si", 0.0015, 0.9367, 0.7305], ["O", 0.8019, 0.9977, 0.8161], ["Si", 0.3841, 0.2412, 0.87], ["O", 0.7785, 0.1599, 0.8582], ["Si", 0.0117, 0.3434, 0.9502], ["O", 0.4884, 0.8604, 0.7261], ["O", 0.3019, 0.2759, 0.8948], ["Si", 0.868, 0.1695, 0.8294], ["O", 0.3588, 0.6814, 0.9643], ["O", 0.3714, 0.8783, 0.7737], ["O", 0.6657, 0.3588, 0.9641], ["La", 0.6528, 0.7917, 0.7418], ["O", 0.9554, 0.4855, 0.6342], ["O", 0.3125, 0.1365, 0.9643], ["O", 0.0995, 0.6964, 0.7855], ["Si", 0.667, 0.5033, 0.9514], ["Si", 0.9416, 0.7125, 0.8513], ["La", 0.4346, 0.5432, 0.8257], ["O", 0.1667, 0.1377, 0.6784], ["O", 0.6553, 0.0114, 0.6791], ["Si", 0.5023, 0.8282, 0.9505], ["O", 0.8437, 0.3058, 0.743], ["O", 0.0289, 0.6216, 0.8507], ["O", 0.9394, 0.8618, 0.762], ["Si", 0.6923, 0.6176, 0.6552], ["O", 0.5788, 0.7596, 0.7931], ["O", 0.1879, 0.8282, 0.6313], ["Si", 0.1862, 0.1682, 0.6441], ["O", 0.2747, 0.6347, 0.6312], ["Si", 0.1997, 0.675, 0.8558], ["O", 0.179, 0.3089, 0.6327], ["Si", 0.3432, 0.7729, 0.7452], ["O", 0.3629, 0.3318, 0.7138], ["O", 0.0535, 0.3711, 0.9171], ["O", 0.3259, 0.62, 0.7532], ["O", 0.5777, 0.8026, 0.848], ["La", 0.5792, 0.1099, 0.7203], ["O", 0.913, 0.7635, 0.8205], ["O", 0.1554, 0.343, 0.9653], ["O", 0.2516, 0.5618, 0.8636], ["La", 0.2986, 0.4778, 0.9082], ["O", 0.6451, 0.8307, 0.9649], ["La", 0.8671, 0.6145, 0.7783], ["O", 0.8436, 0.1502, 0.6333], ["O", 0.0142, 0.8247, 0.7074], ["O", 0.5653, 0.3255, 0.8737], ["O", 0.8093, 0.6446, 0.965], ["O", 0.5289, 0.2622, 0.7606], ["Si", 0.2371, 0.7364, 0.6522], ["O", 0.0355, 0.2141, 0.8311], ["O", 0.2484, 0.9769, 0.8074], ["O", 0.677, 0.316, 0.6322], ["Si", 0.8505, 0.1902, 0.7679], ["O", 0.5163, 0.5394, 0.8736], ["O", 0.5565, 0.9954, 0.8203], ["Si", 0.0746, 0.7124, 0.7079], ["O", 0.5064, 0.0117, 0.63], ["O", 0.3792, 0.0921, 0.7002], ["La", 0.8501, 0.976, 0.6672], ["O", 0.8244, 0.7141, 0.6311], ["O", 0.6303, 0.4493, 0.8017], ["La", 0.565, 0.9747, 0.8755], ["O", 0.8683, 0.1961, 0.9632], ["O", 0.6644, 0.5104, 0.9172], ["O", 0.5196, 0.4995, 0.9643], ["O", 0.7559, 0.5194, 0.6687], ["O", 0.7085, 0.043, 0.7585], ["O", 0.6889, 0.7237, 0.6791], ["Si", 0.1718, 0.9892, 0.9515], ["O", 0.8178, 0.3346, 0.6852], ["O", 0.2877, 0.7595, 0.8267], ["O", 0.947, 0.5605, 0.7222]]}, "definitions": "The barrier for holes is the channel's valence edge less the insulator's, and that for electrons is the insulator's conduction edge less the channel's. By our own rule, the glass's valence edge passes over one filled level for every 20 anions, which in oxides usually puts it 0.2 to 0.7 eV under the highest, and with nitrogen can put it further. Its conduction edge passes over up to as many empty levels that are spread over fewer than ten atoms.", "run_times": ["r²SCAN and HSE06 on the channel's crystal (8 atoms): 8 s on 16 vCPUs (Intel Xeon).", "melt, quench and vibrations of the glass with PET-MAD, 6 runs (114 atoms): 1,766 to 1,977 s each on 4 vCPUs (AMD EPYC).", "r²SCAN relaxation of the glass in the DFT code, 6 runs (114 atoms): 134 to 541 s each on 16 vCPUs (AMD EPYC, Intel Xeon).", "levels of the glass in the DFT code, once with HSE06 and twice with dielectric-dependent PBE0, 6 runs (114 atoms): 305 to 503 s each on 16 vCPUs (AMD EPYC, Intel Xeon).", "melt and quench of the insulator on the channel with PET-MAD, 10 runs (277 atoms): 1,100 to 1,581 s each on 16 vCPUs (AMD EPYC).", "r²SCAN relaxation of the stack in the DFT code, 10 runs (373 atoms): 198 to 495 s each on 16 vCPUs (AMD EPYC, Intel Xeon)."]}